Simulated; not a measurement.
{"formula": "Rb2K2IrO4", "space_group": "C2/m", "property": "electric field gradients and quadrupole couplings", "method": {"name": "r²SCAN", "program": "dft", "known_error": "These runs use the DFT code's usual PAW data, as the ground state did."}, "notes": ["The gradients are for atoms at rest. Vzz is the tensor's principal value of largest size. A coupling is the size of eQVzz/h, for the isotope's tabulated quadrupole moment Q (Stone, IAEA, INDC(NDS)-0833, 2021).", "Spin–orbit coupling is left out, which can move the gradients at and beside Ir. In our tests it moved some heavy elements' by next to nothing, and Bi's in Bi₂Se₃ by over half.", "The gradients are those of the magnetic state, whose order, uneven filling of the orbitals or slight distortion can give a site a gradient or an asymmetry that the structure's symmetry forbids. Where it makes a site's atoms differ, the largest is given. An NQR line leaves out the hyperfine field of that order, which would split it.", "The gradient at Ir depends on how its open d shell is filled, which spin–orbit coupling, left out here, can change. In our tests on four salts of Fe with nearly degenerate d orbitals, the splittings were mostly 1.6 to 3 times too large.", "The remaining notes are on the crystal's structure and ground state.", "With spin–orbit coupling a gap in r²SCAN is usually too narrow, so it needn't be nearer the real one than the gap without.", "The magnetic orders were compared without spin–orbit coupling, which is strong on Ir, and can change which is lowest.", "r²SCAN can choose the wrong magnetic order, or give one to a crystal that really has none."], "caution": "The crystal's structure or ground state is in some doubt; see the notes after the results.", "values": {"sites": {"Rb": {"Vzz_1e21_V_per_m2": 9.16, "asymmetry": 0.44, "isotope": "87Rb", "quadrupole_coupling_size_MHz": 29.6, "highest_NQR_line_MHz": 15.2}, "K": {"Vzz_1e21_V_per_m2": 3.64, "asymmetry": 0.66, "isotope": "39K", "quadrupole_coupling_size_MHz": 5.3, "highest_NQR_line_MHz": 2.84}, "Ir": {"Vzz_1e21_V_per_m2": 54.5, "asymmetry": 0.01, "Vzz_axis": "at 90° to its shortest bond (to O)", "isotope": "191Ir", "quadrupole_coupling_size_MHz": 1075, "highest_NQR_line_MHz": 537}, "O": {"Vzz_1e21_V_per_m2": -7.43, "asymmetry": 0.08, "isotope": "17O", "quadrupole_coupling_size_MHz": 4.6, "highest_NQR_line_MHz": 1.38}}}, "structure": {"cell": {"a": 9.67, "b": 6.435, "c": 6.057, "beta": 107.53}, "sites": [["Rb", "4i", 0.3834, 0, 0.1631], ["K", "4i", 0.195, 0, 0.5914], ["Ir", "2a", 0, 0, 0], ["O", "8j", 0.1124, 0.2098, 0.1994]], "relaxed_in": "r²SCAN", "starting_structure": "a calculated one, made by putting other elements into a structure from the Materials Project or the Crystallography Open Database and relaxing it with the learned potential PET-OMat"}, "ground_state": {"method": "r²SCAN", "program": "dft", "energy_above_hull_meV_per_atom": 0, "magnetic_order": "antiferromagnetic"}, "notes_on_the_results": {"notes": ["By Löwdin's projections in the DFT code, Ir's d orbitals hold 7.01 electrons, and dxy + dx²−y² − (dxz + dyz)/2 − dz² is −0.76, with z along the axis of Vzz. These counts move charge from anions to cations, so they compare only between sites with like neighbours, and to about 0.03 electron. A positive imbalance makes Vzz more positive, but uneven p orbitals, which aren't counted, often outweigh it.", "The gradient at Ir is less sure than the known error says.", "The remaining notes are on the crystal's structure and ground state.", "Without a U, the gap in r²SCAN of a compound with moments on an open d shell can be several times too narrow."]}, "run_times": {"this_property": ["r²SCAN single point with electric field gradients (18 atoms, 120 k-points, spin-polarised): 2.2 min on 4 vCPUs (Intel Xeon).", "r²SCAN single point (18 atoms, 120 k-points, spin-polarised): 67 s on 16 vCPUs (Intel Xeon).", "Together these used 27 vCPU-minutes."]}}